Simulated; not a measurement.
{"formula": "Sc2NiRh", "space_group": "Fm-3m", "property": "Bader charges", "method": {"name": "r²SCAN, with Bader's analysis of the density", "program": "our DFT code", "known_error": "In our tests on over 100 crystals, our DFT code's and VASP's mean charges of an element differed by 0.01 e in the median, and by about 0.3 e at most, in perchlorates, where our DFT code's match a calculation with all the electrons."}, "notes": ["A Bader charge is not an oxidation state: in a salt it's usually smaller, and in an alloy it also counts how the atoms share the space.", "Our own script averages the atoms' charges, and gives any maximum of the density on a bond between two like atoms of a non-metal or metalloid to those atoms.", "Electrons between the atoms, as in an electride, count as an atom's unless the density has a maximum there."], "values": {"mean_charges_e": {"Sc": 1.53, "Ni": -1.18, "Rh": -1.89}, "mean_basin_volumes_Å3": {"Sc": 10.5, "Ni": 18.9, "Rh": 24.7}}, "structure": {"cell": {"a": 6.369}, "sites": [["Sc", "8c", 0.25, 0.25, 0.25], ["Ni", "4a", 0, 0, 0], ["Rh", "4b", 0.5, 0.5, 0.5]], "relaxed_in": "r²SCAN", "starting_structure": "a calculated one from the Alexandria database"}, "ground_state": {"method": "r²SCAN", "program": "our DFT code", "energy_above_hull_meV_per_atom": 20, "magnetic_order": "none"}, "run_times": {"this_property": ["Our DFT code, r²SCAN single point with Bader charges (4 atoms, 15×15×15 k-mesh): 10 s on 4 vCPUs (AMD EPYC)."]}}